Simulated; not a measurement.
{"formula": "RuP2O7", "space_group": "P-1", "property": "lattice thermal conductivity", "of": {"temperature_K": 600}, "method": {"name": "the phonons' Boltzmann equation with three-phonon, four-phonon and isotope scattering but none by spins, and wave-like tunnelling between branches, on forces from r²SCAN", "program": "The DFT code, phono3py 4.13 and FourPhonon 1.3, with our own scripts for the force constants", "known_error": "In our test of r²SCAN near 300 K on 44 crystals that are bonded in three dimensions, it lay typically 13% above single crystals' measured values and 50% above polycrystals', and one in ten was off by a factor of 2. None of those was a metal or a magnet, or held hydrogen."}, "notes": ["The crystal is taken as perfectly ordered, and any mixing of its elements on one kind of site, as in a solid solution, would usually lower the conductivity, and greatly if their masses differ widely.", "The conductivity is a mean over directions, for the perfect lattice as it is at 0 K, whether or not that survives to this temperature.", "The force constants were fitted to the forces in 70 randomly displaced supercells, with Born charges found by perturbation theory with PBEsol+U, on the crystal as relaxed in that, with a U of 3.5 eV on Ru.", "The forces are those of the antiferromagnetic state that was calculated, at 0 K. Heat that the spins carry is left out, and so is their scattering of phonons. That scattering would lower the lattice's part, above all where the spins are disordered. In our test at 300 K, MnF₂, MnO and MnTe, and NiO and Fe₂O₃ with a U, came out at 0.7 to 1.4 times their measured conductivities, but Cr₂O₃ at 3.4 times.", "The strongest bonds set the cubic forces' share, which says little of a loosely held atom.", "The carriers' medians are weighted by the heat that each mode carries, and that of the free path needn't be the product of the other two. These medians follow whichever modes still carry the heat, so more scattering can raise them.", "Branches are counted from the lowest at each wavevector.", "The phonons' mesh has 315 wavevectors, and a listed mode's share of the heat is that of all its equivalent wavevectors together. The modes nearest Γ also stand for the longer waves that the mesh misses, so their shares, and those of the lowest frequencies, depend on the mesh. The four-phonon rates are sampled at random, so the lifetime and share of a mode that is scattered mostly that way can be far off.", "Tunnelling between branches is in the conductivity, and is left out of the shares of the heat and of the medians.", "An element's sites are numbered in the order in which the structure lists them.", "The heat capacity and the diffusivity too are the vibrations' alone.", "Wavevectors q are in the reciprocal axes of the conventional cell.", "The remaining notes are on the crystal's structure and ground state.", "r²SCAN can choose the wrong magnetic order, or give one to a crystal that really has none."], "caution": "The crystal's structure or ground state is in some doubt; see the notes after the results.", "structure": {"cell": {"a": 4.809, "b": 6.881, "c": 7.978, "alpha": 91.79, "beta": 92.15, "gamma": 107.31}, "sites": [["Ru", "1a", 0, 0, 0], ["Ru", "1h", 0.5, 0.5, 0.5], ["P", "2i", 0.0387, 0.6478, 0.2692], ["P", "2i", 0.3829, 0.7457, 0.8135], ["O", "2i", 0.116, 0.3308, 0.571], ["O", "2i", 0.13, 0.8409, 0.1734], ["O", "2i", 0.1789, 0.5234, 0.8527], ["O", "2i", 0.1992, 0.8919, 0.8295], ["O", "2i", 0.3088, 0.5796, 0.3034], ["O", "2i", 0.3703, 0.2212, 0.0546], ["O", "2i", 0.4698, 0.7427, 0.6318]], "relaxed_in": "r²SCAN", "starting_structure": "a calculated one from the Open Quantum Materials Database"}, "values": {"conductivity_W_per_m_K": 3.8, "conductivity_by_axis_W_per_m_K": {"a": 4.6, "b": 3.9, "c": 3.4}, "principal_conductivities_W_per_m_K": [2.8, 3.6, 4.9], "isotopically_pure_conductivity_W_per_m_K": 3.8, "conductivity_in_100_nm_grains_W_per_m_K": 3.0, "conductivity_by_axis_within_one_100_nm_grain_W_per_m_K": {"a": 3.6, "b": 3.0, "c": 2.6}, "frequency_below_which_heat_is_carried_in_100_nm_grains_cm-1": {"50%": 77, "90%": 254}, "percent_of_heat_by_the_lowest_three_branches_in_100_nm_grains": 61, "lattice_thermal_diffusivity_mm2_per_s": 1.3, "isochoric_heat_capacity_MJ_per_m3_K": 2.81, "heat_carriers": {"median_free_path_nm": 21, "median_speed_km_per_s": 3.5, "median_lifetime_ps": 4.9, "percent_of_heat_capacity_that_carries_half_the_heat": 0.63}, "frequency_below_which_heat_is_carried_cm-1": {"50%": 64, "90%": 210}, "percent_of_heat_by_frequency_cm-1": {"0 to 50": 37, "50 to 100": 32, "100 to 150": 12, "150 to 200": 8, "200 to 250": 3, "250 to 300": 2, "300 to 350": 1, "over 350": 5}, "percent_of_heat_by_branch": {"1": 23, "2": 29, "3": 18, "4": 3, "5": 3, "6": 3, "7 to 60": 20}, "modes_that_carry_the_most_heat": [{"branch": 2, "at": "q = (0, 0, 1/5)", "equivalent_wavevectors": 2, "frequency_cm-1": 44, "speed_km_per_s": 5.5, "lifetime_ps": 20, "percent_of_heat": 3.9}, {"branch": 3, "at": "q = (1/9, 0, 0)", "equivalent_wavevectors": 2, "frequency_cm-1": 52, "speed_km_per_s": 6.6, "lifetime_ps": 12, "percent_of_heat": 3.1}, {"branch": 3, "at": "q = (0, 0, 1/5)", "equivalent_wavevectors": 2, "frequency_cm-1": 46, "speed_km_per_s": 6.0, "lifetime_ps": 12, "percent_of_heat": 2.8}, {"branch": 2, "at": "q = (0, 1/7, 0)", "equivalent_wavevectors": 2, "frequency_cm-1": 32, "speed_km_per_s": 5.4, "lifetime_ps": 18, "percent_of_heat": 2.7}, {"branch": 3, "at": "q = (0, 1/7, 0)", "equivalent_wavevectors": 2, "frequency_cm-1": 41, "speed_km_per_s": 6.3, "lifetime_ps": 12, "percent_of_heat": 2.5}, {"branch": 2, "at": "q = (1/9, −1/7, 0)", "equivalent_wavevectors": 2, "frequency_cm-1": 48, "speed_km_per_s": 4.9, "lifetime_ps": 17, "percent_of_heat": 2.4}, {"branch": 2, "at": "q = (1/9, 0, 0)", "equivalent_wavevectors": 2, "frequency_cm-1": 31, "speed_km_per_s": 4.6, "lifetime_ps": 15, "percent_of_heat": 1.9}, {"branch": 1, "at": "q = (1/9, −1/7, 0)", "equivalent_wavevectors": 2, "frequency_cm-1": 30, "speed_km_per_s": 3.4, "lifetime_ps": 27, "percent_of_heat": 1.7}], "heat_capacity_weighted_anharmonic_linewidth_percent_of_frequency": 2.9, "cubic_forces_at_classical_thermal_displacements_percent_of_harmonic": 18, "four_phonon_percent_of_heat_carrying_phonons_scattering": 25, "tunnelling_percent_of_conductivity": 14}, "ground_state": {"method": "r²SCAN", "program": "dft", "energy_above_hull_meV_per_atom": 0, "magnetic_order": "antiferromagnetic"}, "notes_on_the_results": {"notes": ["The direction of the lowest principal value lies 41° from the normal to a and c.", "The conductivity would be 36% higher without four-phonon scattering, and 1% lower in the relaxation-time approximation.", "Our own correction for the longest sound waves, which phono3py's mesh samples poorly, gives 14% of the conductivity.", "The grains' walls are taken to scatter every phonon. The conductivity in grains includes 0.54 W/(m K) of tunnelling, which was calculated again with the walls' scattering added to the modes' widths. The values by axis within one grain include tunnelling.", "Tunnelling isn't calculated again for the mean values without four-phonon scattering and with one isotope of each element, but is held at 0.53 W/(m K).", "By the fitted force constants, the lowest optical mode at Γ is 86 cm⁻¹, with 77% of its kinetic energy on O (27% on O4 and 15% on O6) and 23% on P (15% on P2); and the lowest mode of the waves that double the cell, at q = (0, 1/2, 1/2), is 52 cm⁻¹, with 45% of its kinetic energy on Ru (27% on Ru2 and 18% on Ru1), 41% on O and 14% on P. A mode can be low because its atoms are heavy, so these shares needn't show which atom is held most loosely.", "A separate calculation of its harmonic spectrum, by frozen waves, found no imaginary mode at its own wavevectors.", "The remaining notes are on the crystal's structure and ground state.", "Without a U, the gap in r²SCAN of a compound with moments on an open d shell can be several times too narrow.", "The ground state leaves out spin–orbit coupling, which is strong on Ru, and can change or remove the moments, and with them the order and any gap."]}, "run_times": {"this_property": ["Drawing of randomly displaced supercells: 6 s on 4 vCPUs (AMD EPYC).", "r²SCAN single point, 74 runs (spin-polarised): from 38 s (120 atoms, 4 k-points) to 6.1 min (200 atoms, 6 k-points) on 16 vCPUs (AMD EPYC), summing to 2.6 h.", "PBEsol+U single point, 3 runs (40 atoms, spin-polarised): from 13 s (24 k-points) to 28 s (90 k-points) on 16 vCPUs (AMD EPYC), summing to 63 s.", "PBEsol+U search for the lowest filling of the orbitals (40 atoms, 8 k-points, spin-polarised, light settings): 3.2 min on 4 vCPUs (AMD EPYC).", "PBEsol+U relaxation (40 atoms, 24 k-points, spin-polarised, 8 steps): 35 s on 16 vCPUs (AMD EPYC).", "PBEsol+U single point with band energies, 2 runs (40 atoms, 90 k-points, spin-polarised): 35 s (bands at 7 k-points) and 42 s (bands at 106 k-points) on 16 vCPUs (AMD EPYC).", "PBEsol+U DFPT permittivity and Born charges with their ground state (40 atoms, 36 k-points, further k-points of its own for the field's response, spin-polarised): 2.7 min on 16 vCPUs (AMD EPYC).", "phono3py and FourPhonon, phonon Boltzmann transport with three-phonon scattering and randomly sampled four-phonon processes, after a fit of force constants to given forces (20 atoms, 315 three-phonon q-points): 19 min on 16 vCPUs (AMD EPYC).", "Together these used 48 vCPU-hours."]}}